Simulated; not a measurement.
{"formula": "Ga3Se4", "space_group": "P-43m", "property": "Bader charges", "method": {"name": "r²SCAN+rVV10, with Bader's analysis of the density", "program": "our DFT code", "known_error": "In our tests on over 100 crystals, our DFT code's and VASP's mean charges of an element differed by 0.01 e in the median, and by about 0.3 e at most, in perchlorates, where our DFT code's match a calculation with all the electrons."}, "notes": ["A Bader charge is not an oxidation state: in a salt it's usually smaller, and in an alloy it also counts how the atoms share the space.", "Our own script averages the atoms' charges, and gives any maximum of the density on a bond between two like atoms of a non-metal or metalloid to those atoms.", "Electrons between the atoms, as in an electride, count as an atom's unless the density has a maximum there."], "structure": {"cell": {"a": 5.613}, "sites": [["Ga", "3c", 0, 0.5, 0.5], ["Se", "4e", 0.2374, 0.2374, 0.2374]], "relaxed_in": "r²SCAN+rVV10", "starting_structure": "a calculated one from the Alexandria database"}, "values": {"mean_charges_e": {"Ga": 0.95, "Se": -0.71}, "mean_basin_volumes_Å3": {"Ga": 16.2, "Se": 32.1}}, "ground_state": {"method": "r²SCAN+rVV10", "program": "our DFT code", "energy_above_hull_meV_per_atom": 141, "magnetic_order": "none"}, "run_times": {"this_property": ["Our DFT code, r²SCAN+rVV10 single point with Bader charges (7 atoms, 500 k-points): 22 s on 4 vCPUs (AMD EPYC)."]}}